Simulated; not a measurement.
{"formula": "BaSr2CaTe4", "space_group": "P2/m", "property": "effective masses", "method": {"name": "r²SCAN+rVV10 without spin–orbit coupling or phonons, as the bare bands' conductivity masses, averaged over each edge's carriers at 300 K", "program": "The DFT code and BoltzTraP2 26.3.1", "known_error": "In our tests against HSE06 with spin–orbit coupling, r²SCAN's mean masses were 8% off for the electrons of 12 semiconductors and 13% off for the holes of nine, which were mostly too light."}, "notes": ["A carrier's mass is the harmonic mean over directions.", "The distance to the next band is the least at one k-point, among the states within 0.1 eV of the edge.", "Spin–orbit coupling on its heavy atoms can change the masses markedly.", "The remaining notes are on the crystal's structure and ground state.", "The gap in r²SCAN+rVV10 is typically 20 to 30% too narrow, by our tests.", "With spin–orbit coupling a gap in r²SCAN+rVV10 is usually too narrow, so it needn't be nearer the real one than the gap without."], "structure": {"cell": {"a": 8.187, "b": 4.727, "c": 8.194, "beta": 109.44}, "sites": [["Ba", "1a", 0, 0, 0], ["Sr", "1e", 0.5, 0.5, 0], ["Sr", "1g", 0.5, 0, 0.5], ["Ca", "1f", 0, 0.5, 0.5], ["Te", "2m", 0.2461, 0, 0.7374], ["Te", "2n", 0.2547, 0.5, 0.2632]], "relaxed_in": "r²SCAN+rVV10", "starting_structure": "a calculated one from the Alexandria database"}, "values": {"electron_mass_mₑ": 0.38, "electron_masses_by_direction_mₑ": {"at 3° from [101]": 0.36, "along b": 0.37, "at 3° from [10−1]": 0.4}, "electron_density_of_states_mass_mₑ": 0.83, "effective_density_of_conduction_states_at_300_K_per_cm3": 1.9e+19, "conduction_bottom_at": "Γ", "distance_to_the_next_conduction_band_eV": 0.0, "hole_mass_mₑ": 0.66, "hole_masses_by_direction_mₑ": {"at 12° from [101]": 0.64, "along b": 0.66, "at 12° from [10−1]": 0.67}, "hole_density_of_states_mass_mₑ": 0.94, "effective_density_of_valence_states_at_300_K_per_cm3": 2.3e+19, "valence_top_at": "Γ", "distance_to_the_next_valence_band_eV": 0.0}, "ground_state": {"method": "r²SCAN+rVV10", "program": "dft", "energy_above_hull_meV_per_atom": 29, "magnetic_order": "none"}, "run_times": {"this_property": ["r²SCAN+rVV10 single point with band energies (8 atoms, 32 k-points, bands at 52 k-points): 21 s on 4 vCPUs (AMD EPYC).", "r²SCAN+rVV10 single point with band energies, 5 runs (8 atoms, 32 k-points): from 12 s (bands at 254 k-points) to 27 s (bands at 320 k-points) on 16 vCPUs (AMD EPYC), summing to 83 s.", "BoltzTraP2, band interpolation and Boltzmann transport (8 atoms, 5 bands, 813 irreducible k-points): 23 s on 4 vCPUs (Intel Xeon).", "Together these used 25 vCPU-minutes."]}}